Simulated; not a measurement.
{"material": "amorphous SiO₂/largely crystalline HfO₂ with an oxide layer of Ce", "family": "dipole layers between amorphous silica and largely crystalline hafnia", "design": {"dopant": "Ce", "codopant": null, "share": 50}, "added_cations_1e14_per_cm2": {"Ce": 7.26}, "method": "Learned potentials made this structure. NEP89 quenched the two films, and PET-MAD relaxed them, and then, with every mass set to 25 u, melted the middle of the stack at 5000 K, held it at 3200 K for 4.5 ps, cooled it to 1400 K in 9 ps and then to 100 K, and relaxed it. r²SCAN at 500 eV (PAW, Γ point, dipole correction) then relaxed it for up to 12 steps, towards 0.12 eV/Å. Atoms tagged 0 stayed where the potentials put them, and those tagged 2 moved as one body. The undoped stacks' and crystalline oxides' values were calculated beforehand in the DFT code, with the same PAW files. A threshold shift is the vacuum step of a blank, which is the same stack with a layer of HfO₂, less this stack's.", "check_against_measurements": "This method missed its check: for six elements, differences between mean shifts were 0.32 V off, where 0.25 was allowed and predicting no change gives 0.44. That supports a large change's direction, and not its size. The other quantities are unchecked. No measured shift was compared for Ce.", "limits": "There is no silicon channel, gate metal or fixed charge, and the layer was put at the interface by hand. The potentials have no explicit long-range electrostatics. PET-MAD's energies favour large dipoles more than r²SCAN's do, so it probably exaggerates differences between layers. The slab's free faces can set its gap. The melt's height is fixed by an assumed volume for each oxide, which the added thickness mostly repeats.", "note": "This is one small glass. Its step scatters from glass to glass by 0.6 to 1.2 V, depending on the layer, so only the mean of many is a prediction. A state's shares are as the DFT code divides it among the atoms, and another division would give other shares.", "zero_of_the_shifts": "The blank only adds HfO₂ to HfO₂, which should shift nothing, yet its vacuum step lies 0.26 ± 0.05 V from that of the stack with no layer, for an unknown cause. So the zero of these shifts is unsure by about that much, and those from the blank were mostly more negative than the measured ones.", "threshold_shift_of_all_cells_V": {"mean": -0.481, "standard_error": 0.057, "cells": 124, "mean_from_the_stack_with_no_layer": -0.22}, "r2SCAN": {"vacuum_step_hafnia_less_silica_eV": -0.676, "slab_gap_eV": 1.352, "highest_filled_state_shares": {"Si": 0.0, "O": 0.95, "Hf": 0.05, "Ce": 0.0}, "lowest_empty_state_shares": {"Si": 0.0, "O": 0.04, "Hf": 0.0, "Ce": 0.96}, "threshold_shift_V": -0.728, "largest_force_left_eV_per_angstrom": 0.18, "dopants": {"Ce": {"effective_coordination_number": 5.4, "oxygen_bond_angstrom": 2.246, "share_of_its_oxygens_on_Si": 0.25, "share_of_its_oxygens_on_Hf": 0.61}}, "Si_O_Si_bridges": 44, "oxygens_on_one_Si": 8, "O_O_bonds": 0}, "structure_from_the_learned_potentials": {"cell_angstrom": [10.5, 10.5, 29.0], "elements": "Si O Si O O Si Si O Si O O O O Si O Si O O O O Si O Si O O Si Si Si O O O O Si O O Si O O O Si O O O Si O Si O O O O O O O Si Si O O O O O O O Si Si Si O Si O O Si O O O Hf O O O Hf Hf O Hf O O O O O O O O O O Hf O O O Hf O O O Hf O O O O O Hf O O O Hf O Hf O Hf Hf O Hf O O O O O Hf Hf O Hf Hf O O O Hf O Hf Hf O O Hf O O O Hf O Hf Hf O O O O O O O Ce O Ce Ce Ce O O Ce O Ce Ce Ce O O O O O", "tags": "000011000110111111111010000111101010110101001101010011001110000000001100122111212212122122211111112122112221221221221211122211112212211221222111111111111111111111111111", "positions_angstrom": [[4.75, 7.036, 8.449], [2.42, 5.132, 5.703], [0.911, 1.338, 5.968], [9.968, 1.146, 5.199], [8.472, 9.544, 11.049], [7.159, 5.501, 9.062], [4.015, 5.354, 6.081], [6.361, 6.863, 8.659], [9.177, 10.267, 5.632], [10.114, 8.321, 9.415], [1.515, 4.361, 20.132], [8.077, 5.046, 7.802], [7.309, 2.433, 14.181], [3.685, 1.495, 10.257], [5.994, 4.465, 9.558], [9.914, 9.634, 10.376], [2.741, 4.469, 10.162], [9.566, 4.57, 12.282], [4.451, 0.801, 9.039], [2.111, 8.826, 9.465], [1.677, 3.491, 9.407], [4.184, 5.686, 7.69], [2.241, 9.432, 11.005], [8.884, 2.545, 7.914], [4.571, 6.675, 5.292], [6.017, 2.934, 6.056], [1.333, 4.062, 6.296], [7.027, 10.304, 10.922], [2.953, 8.59, 12.202], [3.893, 2.329, 14.064], [5.962, 9.092, 11.045], [9.097, 10.41, 7.272], [10.39, 3.202, 11.868], [2.568, 8.235, 5.312], [2.338, 2.057, 9.628], [8.727, 3.839, 6.94], [0.674, 9.69, 11.419], [6.962, 0.799, 9.585], [7.56, 3.459, 5.851], [8.109, 5.085, 11.794], [10.188, 4.301, 6.303], [4.682, 2.57, 10.981], [1.618, 2.688, 5.462], [0.97, 7.788, 8.664], [1.469, 6.356, 9.148], [8.066, 1.386, 13.179], [4.386, 8.223, 7.388], [9.379, 1.992, 12.35], [6.209, 0.022, 7.308], [9.909, 0.586, 9.626], [0.701, 8.116, 7.13], [10.209, 9.089, 5.111], [0.244, 3.415, 10.224], [2.609, 6.07, 10.34], [6.171, 10.5, 5.677], [0.667, 1.459, 7.568], [8.166, 5.734, 10.298], [1.308, 3.111, 12.614], [3.978, 6.923, 9.91], [5.818, 1.536, 5.216], [7.659, 10.104, 5.102], [1.819, 3.884, 7.818], [4.148, 8.184, 5.766], [5.887, 1.155, 8.417], [1.2, 8.951, 5.826], [4.926, 4.071, 5.663], [9.696, 1.158, 8.158], [5.078, 9.391, 5.176], [7.082, 3.808, 11.743], [5.597, 3.942, 11.064], [1.77, 10.483, 5.838], [5.759, 2.565, 7.626], [4.214, 7.866, 20.058], [4.374, 2.61, 23.474], [0.374, 9.613, 21.886], [4.279, 4.401, 19.716], [9.174, 2.719, 18.246], [5.4, 9.577, 19.697], [7.04, 7.86, 22.371], [4.072, 6.432, 17.965], [4.376, 6.108, 23.473], [3.231, 0.86, 23.896], [9.548, 0.951, 20.032], [5.673, 7.858, 23.843], [9.542, 7.845, 19.937], [0.376, 6.112, 21.885], [5.624, 9.612, 21.887], [5.381, 9.436, 13.689], [0.421, 4.359, 23.84], [8.15, 2.61, 22.082], [8.152, 6.11, 22.08], [8.041, 4.422, 18.608], [6.782, 7.867, 20.201], [8.415, 7.978, 16.389], [4.039, 2.367, 18.067], [5.367, 6.175, 19.762], [6.676, 6.16, 18.224], [1.55, 0.876, 20.253], [8.48, 4.36, 23.893], [0.157, 6.095, 19.725], [5.621, 2.611, 21.887], [3.232, 7.861, 23.895], [9.226, 6.038, 18.155], [9.122, 9.721, 18.325], [0.371, 2.609, 21.883], [9.626, 2.609, 23.47], [3.23, 4.36, 23.898], [1.532, 7.85, 20.259], [5.672, 4.359, 23.843], [9.628, 9.609, 23.474], [6.763, 0.863, 20.092], [9.625, 6.109, 23.471], [0.424, 0.861, 23.843], [2.026, 7.356, 13.722], [1.789, 4.36, 22.37], [2.902, 9.611, 22.083], [8.083, 0.977, 18.504], [5.624, 6.109, 21.886], [6.616, 9.383, 18.07], [1.481, 2.471, 18.177], [9.48, 4.399, 20.066], [8.482, 0.862, 23.898], [4.376, 9.61, 23.472], [7.039, 0.86, 22.372], [4.1, 6.711, 14.018], [0.067, 9.659, 19.78], [8.113, 7.884, 18.452], [5.15, 0.574, 15.675], [2.899, 2.611, 22.085], [2.903, 6.109, 22.083], [5.332, 2.608, 19.723], [5.672, 0.862, 23.845], [1.788, 0.859, 22.368], [2.726, 7.943, 18.636], [1.513, 6.252, 18.188], [8.151, 9.61, 22.09], [1.791, 7.86, 22.369], [3.928, 9.603, 18.216], [8.482, 7.857, 23.897], [0.423, 7.861, 23.842], [7.038, 4.36, 22.369], [6.773, 4.405, 20.23], [2.779, 0.798, 18.648], [0.15, 2.669, 19.747], [1.917, 5.452, 14.532], [4.315, 4.34, 16.108], [7.624, 6.247, 12.802], [6.934, 0.896, 12.108], [4.246, 0.842, 20.061], [6.639, 2.812, 18.185], [6.598, 7.468, 14.749], [7.034, 9.728, 15.526], [1.456, 9.618, 18.309], [3.029, 4.226, 13.35], [3.684, 0.086, 14.024], [5.478, 7.564, 12.586], [7.596, 1.021, 16.534], [3.148, 0.316, 11.251], [5.964, 2.589, 15.818], [8.37, 0.031, 14.052], [8.778, 6.545, 14.824], [2.795, 4.327, 18.056], [5.422, 6.138, 16.081], [10.484, 7.321, 14.112], [2.489, 9.042, 14.787], [7.089, 4.836, 15.907], [4.808, 5.021, 11.975], [2.114, 6.242, 11.864]]}, "structure_after_r2SCAN": {"cell_angstrom": [10.5, 10.5, 29.0], "elements": "Si O Si O O Si Si O Si O O O O Si O Si O O O O Si O Si O O Si Si Si O O O O Si O O Si O O O Si O O O Si O Si O O O O O O O Si Si O O O O O O O Si Si Si O Si O O Si O O O Hf O O O Hf Hf O Hf O O O O O O O O O O Hf O O O Hf O O O Hf O O O O O Hf O O O Hf O Hf O Hf Hf O Hf O O O O O Hf Hf O Hf Hf O O O Hf O Hf Hf O O Hf O O O Hf O Hf Hf O O O O O O O Ce O Ce Ce Ce O O Ce O Ce Ce Ce O O O O O", "tags": "000011000110111111111010000111101010110101001101010011001110000000001100122111212212122122211111112122112221221221221211122211112212211221222111111111111111111111111111", "positions_angstrom": [[4.75, 7.036, 8.449], [2.42, 5.132, 5.703], [0.911, 1.338, 5.968], [9.968, 1.146, 5.199], [8.415, 9.502, 10.99], [7.157, 5.502, 9.028], [4.015, 5.354, 6.081], [6.361, 6.863, 8.659], [9.177, 10.267, 5.632], [10.104, 8.312, 9.4], [1.565, 4.916, 19.397], [8.077, 5.046, 7.802], [7.355, 2.681, 13.884], [3.69, 1.474, 10.234], [5.978, 4.467, 9.472], [9.871, 9.627, 10.343], [2.819, 4.488, 10.134], [9.607, 4.682, 12.213], [4.456, 0.763, 9.027], [2.087, 8.828, 9.516], [1.736, 3.524, 9.388], [4.184, 5.686, 7.69], [2.15, 9.478, 11.038], [8.884, 2.545, 7.914], [4.571, 6.675, 5.292], [6.017, 2.934, 6.056], [1.333, 4.062, 6.296], [7.036, 10.367, 10.837], [2.76, 8.714, 12.341], [3.833, 2.353, 13.88], [5.906, 9.215, 10.824], [9.097, 10.41, 7.272], [10.457, 3.339, 11.771], [2.568, 8.235, 5.312], [2.351, 2.072, 9.627], [8.727, 3.839, 6.94], [0.591, 9.75, 11.409], [7.01, 0.892, 9.545], [7.56, 3.459, 5.851], [8.121, 5.083, 11.708], [10.188, 4.301, 6.303], [4.727, 2.531, 10.925], [1.618, 2.688, 5.462], [0.97, 7.788, 8.664], [1.497, 6.371, 9.173], [8.162, 1.588, 12.995], [4.386, 8.223, 7.388], [9.436, 2.122, 12.109], [6.209, 0.022, 7.308], [9.877, 0.586, 9.623], [0.701, 8.116, 7.13], [10.209, 9.089, 5.111], [0.288, 3.532, 10.145], [2.642, 6.078, 10.353], [6.171, 10.5, 5.677], [0.667, 1.459, 7.568], [8.167, 5.791, 10.244], [1.346, 3.263, 12.557], [4.008, 6.954, 9.928], [5.818, 1.536, 5.216], [7.659, 10.104, 5.102], [1.819, 3.884, 7.818], [4.148, 8.184, 5.766], [5.887, 1.155, 8.417], [1.2, 8.951, 5.826], [4.926, 4.071, 5.663], [9.696, 1.158, 8.158], [5.078, 9.391, 5.176], [7.182, 3.751, 11.53], [5.653, 3.894, 10.966], [1.77, 10.483, 5.838], [5.759, 2.565, 7.626], [4.208, 8.371, 19.216], [4.42, 3.155, 22.752], [0.42, 10.159, 21.163], [4.277, 4.898, 18.94], [9.268, 3.271, 17.518], [5.399, 10.054, 18.984], [7.086, 8.405, 21.649], [4.085, 6.866, 17.206], [4.423, 6.654, 22.751], [3.277, 1.406, 23.174], [9.634, 1.519, 19.373], [5.719, 8.404, 23.121], [9.592, 8.344, 19.299], [0.422, 6.657, 21.163], [5.671, 10.158, 21.165], [5.256, 9.476, 13.391], [0.468, 4.905, 23.118], [8.196, 3.155, 21.36], [8.199, 6.656, 21.358], [8.066, 4.94, 17.87], [6.791, 8.411, 19.545], [8.549, 8.438, 15.836], [4.126, 2.816, 17.302], [5.328, 6.668, 19.107], [6.703, 6.669, 17.637], [1.589, 1.425, 19.549], [8.527, 4.905, 23.171], [0.233, 6.63, 19.017], [5.668, 3.156, 21.165], [3.279, 8.406, 23.173], [9.292, 6.561, 17.428], [9.015, 10.237, 17.766], [0.417, 3.154, 21.16], [9.672, 3.154, 22.748], [3.276, 4.906, 23.176], [1.592, 8.425, 19.442], [5.718, 4.904, 23.121], [9.675, 10.154, 22.752], [6.788, 1.335, 19.385], [9.672, 6.654, 22.748], [0.47, 1.406, 23.12], [2.112, 7.351, 13.843], [1.835, 4.906, 21.647], [2.949, 10.156, 21.361], [8.176, 1.592, 17.927], [5.671, 6.655, 21.164], [6.483, 9.53, 17.296], [1.543, 3.028, 17.457], [9.526, 4.95, 19.348], [8.529, 1.407, 23.176], [4.422, 10.156, 22.75], [7.085, 1.405, 21.65], [4.241, 6.797, 13.731], [0.107, 10.179, 19.078], [8.138, 8.35, 17.876], [5.097, 0.655, 15.295], [2.946, 3.156, 21.362], [2.95, 6.654, 21.361], [5.336, 3.137, 19.058], [5.719, 1.407, 23.122], [1.835, 1.405, 21.646], [2.72, 8.509, 17.691], [1.524, 6.76, 17.42], [8.197, 10.156, 21.367], [1.837, 8.405, 21.647], [3.927, 10.192, 17.519], [8.528, 8.403, 23.175], [0.47, 8.407, 23.119], [7.085, 4.905, 21.647], [6.782, 4.914, 19.528], [2.809, 1.344, 17.973], [0.216, 3.245, 19.048], [2.093, 5.503, 14.743], [4.544, 4.606, 15.382], [7.548, 6.19, 12.709], [6.983, 0.909, 12.064], [4.271, 1.378, 19.387], [6.7, 3.293, 17.571], [6.722, 7.716, 14.341], [7.086, 9.948, 15.073], [1.427, 10.225, 17.539], [3.16, 4.265, 13.279], [3.618, 0.045, 13.98], [5.558, 7.601, 12.274], [7.437, 1.332, 16.099], [3.122, 0.32, 11.238], [5.858, 2.748, 15.436], [8.639, 0.327, 13.893], [8.917, 6.655, 14.691], [2.764, 4.862, 17.212], [5.552, 6.481, 15.599], [10.632, 7.436, 13.886], [2.708, 8.767, 15.171], [7.534, 5.228, 15.696], [4.909, 4.967, 11.905], [2.23, 6.244, 11.892]]}, "run_times": ["melt and quench of 2 cells with the learned potential PET-MAD, 64 runs (168 atoms): 2,114 to 5,692 s each on 4 vCPUs (AMD EPYC, Intel Xeon).", "r²SCAN relaxation, 128 runs (168 atoms): 595 to 18,327 s each on 16 vCPUs (AMD EPYC, Intel Xeon).", "HSE06 single point, 4 runs (168 atoms): 548 to 1,435 s each on 16 vCPUs (AMD EPYC, Intel Xeon)."]}